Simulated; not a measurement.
{"formula": "Ca6Pt2Ag", "space_group": "Immm", "property": "plasma frequency and Fermi velocity", "method": {"name": "r²SCAN", "program": "The DFT code and BoltzTraP2 26.3.1", "known_error": "In our tests on 28 metals, its plasma frequencies missed the measured ones by 13% in the median and were mostly too high, most of all in the magnets Fe and FeSn, at 1.7 and 2.6 times the measured."}, "notes": ["BoltzTraP2 interpolated the bands from 3736 irreducible k-points. The sums over the Fermi surface are at 300 K, without spin–orbit coupling. The plasma frequency is Drude's, unscreened. All electrons are taken to have one mean free path λ, which isn't calculated. Correlations that make electrons heavier are left out."], "values": {"plasma_frequency_eV": 2.79, "rms_fermi_velocity_1e5_m_per_s": 4.02, "resistivity_times_mean_free_path_1e-16_ohm_m2": 26.7, "lowest_plasma_frequency_eV": 2.68, "highest_plasma_frequency_eV": 2.96, "resistivity_times_mean_free_path_along_best_axis_1e-16_ohm_m2": 24.3, "resistivity_times_mean_free_path_along_worst_axis_1e-16_ohm_m2": 29.0}, "structure": {"cell": {"a": 9.556, "b": 9.865, "c": 10.903}, "sites": [["Ca", "8l", 0, 0.3032, 0.2448], ["Ca", "8m", 0.1771, 0, 0.1553], ["Ca", "8n", 0.2883, 0.326, 0], ["Pt", "4g", 0, 0.1988, 0], ["Pt", "4i", 0, 0, 0.3679], ["Ag", "2b", 0, 0.5, 0.5], ["Ag", "2d", 0.5, 0, 0.5]], "relaxed_in": "r²SCAN", "starting_structure": "a calculated one from the Alexandria database"}, "ground_state": {"method": "r²SCAN", "program": "dft", "energy_above_hull_meV_per_atom": 48, "magnetic_order": "none"}, "notes_on_the_results": {"notes": ["The plasma frequency is 2.96 eV along b, 2.72 along a and 2.68 along c, with a root mean square of 2.79. On their own k-mesh, these sums have 0.53 states per eV and atom at the Fermi level.", "The resistivity times λ is 24.3 × 10⁻¹⁶ Ω m² along b, 27.2 along a and 29.0 along c, with a harmonic mean of 26.7."]}, "run_times": {"this_property": ["r²SCAN single point with band energies, 16 runs (18 atoms, 96 k-points): from 31 s (bands at 38 k-points) to 2.5 min (bands at 320 k-points) on 16 vCPUs, summing to 26 min.", "BoltzTraP2, band interpolation and Boltzmann transport, 5 runs (18 atoms): from 2 s (9 bands, 216 irreducible k-points) to 11 s (9 bands, 1,331 irreducible k-points) on 4 vCPUs (AMD EPYC), summing to 23 s.", "BoltzTraP2, band interpolation and Boltzmann transport (18 atoms, 9 bands, 3,736 irreducible k-points): 52 s on 32 vCPUs (AMD EPYC).", "Together these used 7.4 vCPU-hours."]}}